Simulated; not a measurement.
{"material": "RuAl on CdSe(000-1)", "family": "semiconductors under one contact", "design": {"semiconductor": "CdSe", "face": "(000-1)", "contact": "RuAl"}, "name": "RuAl on CdSe(000-1)", "semiconductor": "CdSe", "semiconductor_face": "(000-1)", "contact": "RuAl", "contact_structure": "CsCl type", "contact_space_group": "Pm-3m", "spin": "none, so any magnetic order is left out", "terminating_element": null, "segregated_element": null, "method": "Periodic cells of alternating semiconductor and contact, each with two interfaces and its own orientation of the contact, which takes the strain. The learned potential PET-MAD chose each cell's endings and arrangement. Our DFT code then relaxed all but the semiconductor's middle in r²SCAN (PAW, 480 eV). A barrier joins r²SCAN's Fermi level to the bulk's HSE06 band edges through the electrostatic potential in that middle, with spin–orbit coupling in the valence edge. It is the named face's, and the interface energy is the mean of that face's and the opposite one's. The interface energy is against the bulk semiconductor and the strained contact, whose strain energy is the learned potential's, at the chemical potentials given, which are in the middle of any range that is left free, and against the pure element for any added atoms. That with no reservoir has each cell at the potentials that favour it least, of those that the two crystals allow. A relaxation has settled once its forces are under 0.12 eV/Å and the next step promises under 0.03 eV, or once they are under 0.35 eV/Å and two steps have gained under 0.03 eV.", "check_against_measurements": {"summary": "The calculated electron barriers were compared with 84 published values, for cleanly laid metals and a few silicides on 16 semiconductors, and their difference between two semiconductors under one contact was 0.42 eV off (root mean square), or 0.38 eV without two partly finished cases. Diamond, SiC, GaN and ZnO were then set aside, as their barriers had been 0.6 to 1.2 eV off in separate checks of changing the contact, and on the other eleven it was 0.30 eV off, against 0.58 eV for predicting none, with barriers that were 0.16 eV too low on average, and nearly 0.4 eV on ZnS, ZnTe and CdTe. The difference between two contacts on one III–V crystal was worse than predicting none, and so was that between two nitrides or other such compounds on Si or Ge. On Ge, counting a later comparison, six of the seven contacts that were calculated under 0.35 eV measure 0.49 to 0.60. The ordered alloys, InAs, GaSb, AlSb, AlP, BP, BAs, BeTe, CdSe, the polar faces of CdS, compound contacts on any of these but Si and Ge, hole barriers, interface energies and the effect of changing the face are unchecked.", "properties": {"electron barrier": {"bar": "missed, with an error in a change of 0.42 eV, against a bar of 0.40 and 1.50 for predicting no change, once two partly finished cases are counted", "least_change_taken_as_resolved": "0.45 eV"}}, "failed": {"a barrier's change between two contacts on one III–V crystal": "an error in a change of 0.22 eV, against a bar of 0.40 and 0.17 for predicting no change", "a barrier's change between two nitrides or other such compounds on Si or Ge": "an error in a change of 0.36 eV, against a bar of 0.40 and 0.26 for predicting no change"}}, "notes": ["with one cell, the barrier is that of the arrangement found, and another search could give a different one", "on this polar face the barrier is rough, as the potential's slope in the semiconductor's middle is followed in a straight line to the face", "every interface is clean and at 0 K; the search lets the outer 3 to 4 Å of each crystal mix, which for a reactive metal can take up most or all of the contact, as that may be only 11 Å thick", "the search is short and can miss the lowest arrangement, and the barriers have no image lowering or band bending", "the k-mesh is shifted to leave out the zone's centre, so states at a band's very edge aren't sampled; a negative barrier means that the Fermi level lies in the band, and its size is rough", "VASP supplied the band edges' small steps from the k-mesh to the true extrema, and the spin–orbit shift", "the search could add or remove outer atoms, so the element that meets the contact needn't be the one that usually ends this face"], "caution": "Some of these results are doubtful; see the notes after them.", "electron_barrier_eV": 0.22, "hole_barrier_eV": 1.2, "hse06_band_gap_eV": 1.41, "interface_energy_J_per_m2": 0.94, "interface_energy_with_no_reservoir_J_per_m2": 1.9, "values_are": "means over the cells", "cells_without_a_result": 0, "barrier_standard_error_eV": 0.14, "barrier_standard_error_is": "from the 0.14 eV by which such a contact's cells usually scatter", "chemical_potentials_against_the_elements_eV": {"Cd": -0.76, "Se": -0.76, "Ru": -0.71, "Al": -0.71}, "cells": [{"contact_face": "(111)", "contact_strains_percent": [3.0, 3.0], "area_angstrom2": 49.1, "formula": "Al24Cd21Ru19Se24", "electron_barrier_eV": 0.22, "hole_barrier_eV": 1.2, "interface_energy_J_per_m2": 0.94, "rough_electron_barrier_at_the_opposite_face_eV": -0.52, "k_mesh": [4, 4, 1], "largest_force_eV_per_angstrom": 0.053, "relaxation_settled": true, "thickest_mixed_layer_angstrom": 0.0, "contact_atoms": 43, "contact_atoms_over_3.6_angstrom_from_the_semiconductors": 28, "structure_from_the_learned_potential": {"lattice_angstrom": [[6.519, 3.764, 0.0], [-6.519, 3.764, 0.0], [-1.113, -2.255, 38.363]], "species": ["Ru", "Ru", "Ru", "Al", "Al", "Al", "Ru", "Ru", "Al", "Al", "Al", "Se", "Se", "Se", "Se", "Cd", "Cd", "Cd", "Se", "Se", "Se", "Cd", "Cd", "Cd", "Se", "Se", "Se", "Cd", "Cd", "Cd", "Se", "Se", "Se", "Cd", "Cd", "Cd", "Se", "Se", "Se", "Cd", "Cd", "Cd", "Se", "Se", "Se", "Cd", "Cd", "Cd", "Se", "Se", "Se", "Cd", "Cd", "Se", "Cd", "Se", "Al", "Al", "Al", "Ru", "Ru", "Al", "Al", "Al", "Ru", "Ru", "Ru", "Al", "Al", "Al", "Ru", "Ru", "Ru", "Al", "Al", "Al", "Ru", "Ru", "Ru", "Al", "Al", "Al", "Ru", "Ru", "Ru", "Al", "Al", "Al"], "cartesian_positions_angstrom": [[1.267, 1.833, -15.455], [3.41, 5.544, -15.455], [-0.861, 5.536, -15.449], [-5.247, 3.142, -14.779], [-0.982, 3.005, -14.783], [3.528, 3.001, -14.776], [-3.08, 4.331, -13.588], [5.588, 4.294, -13.588], [1.298, 2.183, -13.12], [3.124, 5.334, -13.119], [-0.549, 5.358, -13.11], [4.181, 2.624, -11.971], [-5.425, 3.894, -11.946], [-1.72, 2.777, -11.947], [1.306, 4.283, -11.818], [-2.164, 3.733, -9.355], [0.038, 0.022, -9.354], [2.137, 3.794, -9.142], [2.216, 1.257, -8.457], [-2.147, 1.229, -8.456], [-0.062, 5.063, -8.436], [2.173, 1.255, -5.757], [-2.173, 1.255, -5.757], [0.0, 5.018, -5.757], [-2.173, 3.764, -4.877], [0.0, 0.0, -4.877], [2.173, 3.764, -4.877], [-2.173, 3.764, -2.212], [0.0, 0.0, -2.212], [2.173, 3.764, -2.212], [2.173, 1.255, -1.332], [-2.173, 1.255, -1.332], [0.0, 5.018, -1.332], [2.173, 1.255, 1.332], [-2.173, 1.255, 1.332], [0.0, 5.018, 1.332], [-2.173, 3.764, 2.212], [0.0, 0.0, 2.212], [2.173, 3.764, 2.212], [-2.173, 3.764, 4.877], [0.0, 0.0, 4.877], [2.173, 3.764, 4.877], [2.173, 1.255, 5.757], [-2.173, 1.255, 5.757], [0.0, 5.018, 5.757], [2.309, 1.217, 8.384], [-2.195, 1.266, 8.427], [-0.073, 4.97, 8.411], [0.061, 0.028, 9.121], [2.105, 3.718, 9.228], [-2.128, 3.696, 9.521], [0.154, 0.572, 11.676], [1.632, 3.124, 11.78], [4.349, 2.83, 11.918], [-1.662, 3.53, 12.203], [2.119, 6.05, 12.366], [4.551, 4.538, 13.622], [-4.232, 4.502, 13.693], [0.375, 4.812, 13.726], [0.174, 2.181, 14.005], [-1.988, 5.644, 14.264], [2.348, 3.238, 15.265], [-1.963, 3.311, 15.296], [0.096, 7.143, 15.29], [4.492, 4.576, 16.002], [-4.206, 4.552, 16.083], [0.19, 4.573, 16.09], [-2.005, 5.808, 16.916], [0.161, 2.066, 16.858], [2.328, 5.816, 16.9], [-2.029, 3.287, 17.774], [0.16, 7.076, 17.772], [2.346, 3.32, 17.759], [4.505, 4.555, 18.604], [0.161, 4.565, 18.623], [-4.187, 4.563, 18.625], [-2.015, 5.812, 19.472], [0.158, 2.055, 19.436], [2.332, 5.814, 19.482], [-2.013, 3.305, 20.316], [0.158, 7.072, 20.311], [2.33, 3.305, 20.306], [4.508, 4.566, 21.138], [0.157, 4.554, 21.142], [-4.194, 4.562, 21.144], [-2.017, 5.817, 22.052], [0.16, 2.05, 21.999], [2.329, 5.815, 22.053]]}, "structure_relaxed_in_r2scan": {"lattice_angstrom": [[6.519, 3.764, 0.0], [-6.519, 3.764, 0.0], [-1.122, -2.255, 38.375]], "species": ["Ru", "Ru", "Ru", "Al", "Al", "Al", "Ru", "Ru", "Al", "Al", "Al", "Se", "Se", "Se", "Se", "Cd", "Cd", "Cd", "Se", "Se", "Se", "Cd", "Cd", "Cd", "Se", "Se", "Se", "Cd", "Cd", "Cd", "Se", "Se", "Se", "Cd", "Cd", "Cd", "Se", "Se", "Se", "Cd", "Cd", "Cd", "Se", "Se", "Se", "Cd", "Cd", "Cd", "Se", "Se", "Se", "Cd", "Cd", "Se", "Cd", "Se", "Al", "Al", "Al", "Ru", "Ru", "Al", "Al", "Al", "Ru", "Ru", "Ru", "Al", "Al", "Al", "Ru", "Ru", "Ru", "Al", "Al", "Al", "Ru", "Ru", "Ru", "Al", "Al", "Al", "Ru", "Ru", "Ru", "Al", "Al", "Al"], "cartesian_positions_angstrom": [[1.262, 1.836, -15.455], [3.418, 5.549, -15.454], [-0.863, 5.54, -15.452], [-5.242, 3.146, -14.794], [-0.978, 3.002, -14.801], [3.525, 3.004, -14.794], [-3.056, 4.336, -13.593], [5.584, 4.28, -13.591], [1.319, 2.163, -13.133], [3.129, 5.336, -13.137], [-0.564, 5.356, -13.125], [4.182, 2.615, -11.942], [-5.474, 3.914, -11.906], [-1.756, 2.785, -11.911], [1.305, 4.273, -11.834], [-2.163, 3.757, -9.362], [0.016, 0.016, -9.367], [2.144, 3.791, -9.195], [2.207, 1.264, -8.437], [-2.157, 1.239, -8.435], [-0.048, 5.06, -8.402], [2.173, 1.255, -5.757], [-2.173, 1.255, -5.757], [0.0, 5.018, -5.757], [-2.173, 3.764, -4.877], [0.0, 0.0, -4.877], [2.173, 3.764, -4.877], [-2.173, 3.764, -2.212], [0.0, 0.0, -2.212], [2.173, 3.764, -2.212], [2.173, 1.255, -1.332], [-2.173, 1.255, -1.332], [0.0, 5.018, -1.332], [2.173, 1.255, 1.332], [-2.173, 1.255, 1.332], [0.0, 5.018, 1.332], [-2.173, 3.764, 2.212], [0.0, 0.0, 2.212], [2.173, 3.764, 2.212], [-2.173, 3.764, 4.877], [0.0, 0.0, 4.877], [2.173, 3.764, 4.877], [2.173, 1.255, 5.757], [-2.173, 1.255, 5.757], [0.0, 5.018, 5.757], [2.321, 1.235, 8.399], [-2.21, 1.297, 8.444], [-0.076, 4.996, 8.433], [0.054, 0.058, 9.076], [2.108, 3.741, 9.198], [-2.132, 3.722, 9.526], [0.169, 0.609, 11.645], [1.665, 3.153, 11.796], [4.366, 2.853, 11.916], [-1.695, 3.508, 12.271], [2.037, 6.089, 12.329], [4.655, 4.475, 13.655], [-4.223, 4.504, 13.711], [0.379, 4.812, 13.747], [0.196, 2.183, 14.017], [-1.985, 5.624, 14.282], [2.362, 3.231, 15.288], [-1.966, 3.286, 15.32], [0.115, 7.114, 15.316], [4.499, 4.559, 16.017], [-4.203, 4.528, 16.097], [0.183, 4.551, 16.105], [-2.011, 5.8, 16.923], [0.164, 2.057, 16.876], [2.329, 5.791, 16.925], [-2.025, 3.277, 17.786], [0.164, 7.071, 17.781], [2.344, 3.314, 17.776], [4.503, 4.546, 18.605], [0.165, 4.569, 18.632], [-4.183, 4.549, 18.637], [-2.013, 5.814, 19.486], [0.159, 2.052, 19.446], [2.332, 5.805, 19.494], [-2.016, 3.307, 20.32], [0.161, 7.071, 20.314], [2.327, 3.296, 20.315], [4.514, 4.573, 21.14], [0.153, 4.535, 21.154], [-4.205, 4.562, 21.155], [-2.021, 5.816, 22.051], [0.156, 2.056, 22.006], [2.319, 5.809, 22.055]]}}], "notes_on_the_results": {"notes": ["in cell 1 the two interfaces together are rich in the semiconductor's anions, as the search could choose among a face's endings and add atoms; a real contact with fewer to draw on could have another barrier", "the search could add or remove atoms at the chemical potentials given, as if from a reservoir, and the interface energy includes what that gained; had the two crystals been their only source, with pure elements left over, the same cells would give 1.90 J/m², or less if those elements reacted in turn", "the calculated gap is 0.2 to 0.4 eV narrower than the measured one"]}, "run_times": ["structure search with the learned potential PET-MAD (88 atoms): 549 s on 16 vCPUs (AMD EPYC).", "r²SCAN relaxation in our DFT code (88 atoms): 163 s on 16 vCPUs (Intel Xeon).", "r²SCAN single point in our DFT code (88 atoms): 751 s on 16 vCPUs (Intel Xeon)."]}